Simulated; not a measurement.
{"formula": "SiS2", "space_group": "Ibam", "property": "relaxed structure and ground state", "method": {"name": "PBE+D3", "program": "dft", "in_general": "The crystal is relaxed with density functional theory in a plane-wave PAW code, using PBE+D3, with spin. That is PBE, a GGA functional, with the D3(BJ) correction for dispersion forces. DFT starts from a learned potential's guess (PET-MAD or PET-OMat) where that lies near the starting structure, and from the starting structure too where the guess goes far. A few collinear magnetic orders are tried wherever a moment survives, and the relaxation keeps the starting symmetry unless such an order lowers it. All this is at 0 K, for perfectly ordered crystals, without zero-point energy, spin–orbit coupling or a Hubbard U."}, "values": {"volume_Å3_per_atom": 23.82, "density_g_per_cm3": 2.14, "formation_energy_eV_per_atom": -0.662, "band_gap_eV": 2.61, "least_direct_gap_eV": 2.98, "magnetic_order": "none"}, "structure": {"cell": {"a": 5.407, "b": 9.565, "c": 5.527}, "sites": [["Si", "4a", 0, 0, 0.25], ["S", "8j", 0.2169, 0.1193, 0]], "relaxed_in": "PBE+D3", "starting_structure": "a measured one from the Crystallography Open Database", "before_relaxation": {"space_group": "Ibam", "cell": {"a": 5.6, "b": 9.55, "c": 5.53}, "sites": [["Si", "4a", 0, 0, 0.25], ["S", "8j", 0.208, 0.119, 0]]}}, "measured": ["Measured at an unlisted temperature: a = 5.600 Å, b = 9.550 Å and c = 5.530 Å (Zintl and Loosen, Zeitschrift für Physikalische Chemie, 1935; COD 1010272). Cells that old were often given in kX units, and so may be 0.2% too short. The relaxed volume is 3.4% smaller. In the measured cell, the relaxed fractional coordinates put every atom within 0.05 Å of its measured place."], "notes_on_the_results": {"notes": ["Relaxed SiS₂: space group Ibam, 6 atoms in the primitive cell, 23.82 Å³ per atom, 2.14 g/cm³", "Neighbours: Si has 4 S at 2.14 Å [SiS₄ tetrahedron, angles 100 to 116°]. S has 2 Si at 2.14 Å (80° apart). The shortest Si–Si distance is 2.76 Å.", "The strongest bonds, judged by their lengths, form chains, and the shortest contact between those is S–S at 3.68 Å.", "Formation energy: −0.662 eV per atom, from Si (space group Fd-3m) and orthorhombic S₈ (space group Fddd).", "Magnetism: no moments survive from a start with parallel spins.", "Band gap (PBE+D3): 2.61 eV, indirect, from a point near k = (0.54, 0, 0) to a point near k = (0, 1, 0.12). The least direct gap is 2.98 eV, at the zone-boundary point k = (0, 1, 0). Here k is in the reciprocal axes of the conventional cell."]}, "run_times": {"this_calculation": ["PBE+D3 single point (6 atoms, 72 k-points, spin-polarised): 3 s on 4 vCPUs (AMD EPYC).", "PBE+D3 relaxation, 3 runs (6 atoms): from 3 s (72 k-points, 2 steps) to 6 s (72 k-points, 9 steps) on 4 vCPUs (AMD EPYC), summing to 14 s.", "PBE+D3 single point with band energies, 2 runs (6 atoms, 72 k-points): 4 s (bands at 18 k-points) and 5 s (bands at 97 k-points) on 4 vCPUs (AMD EPYC).", "s-dftd3, D3 dispersion energies at several volumes (6 atoms): 2 s on 4 vCPUs (AMD EPYC).", "Together these used 1.9 vCPU-minutes."]}}